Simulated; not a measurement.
{"formula": "Cu2Au6Ge", "space_group": "C2/m", "property": "orbital make-up of the electronic states", "method": {"name": "r²SCAN, with Löwdin's projections of the states", "program": "our DFT code", "known_error": "In our tests on 61 crystals, our DFT code and VASP agreed within 0.05 eV on a centre and 1 point on a share nine times in ten, but another choice of orbitals often changes a share by 10 to 60% of itself, and typically moves a centre by 0.1 eV, or by 0.3 for an early metal's d and 0.7 for a metal's p."}, "notes": ["Our DFT code projects the states on free atoms' orbitals, made orthogonal by Löwdin's method, and our own script averages over energy, so counts and shares are approximate.", "A shell's centre is the mean energy of the middle 80% of its filled states, over all its element's atoms, and its marks are the means around their 10% and 90% points. Its count includes its share of the bonds, so a formally empty shell has one too.", "Energies are from the Fermi level, and states are counted down to −12 eV, or −17 for Ge 4s and Ge 4p. A shell may have gaps between its marks, so its centre is a mean and needn't be a level. Weight in a distant band can pull a mark far out, and the centre too.", "Densities of states are of both spins, and are converged to about 5%, except beside narrow peaks and in dips. Those at the Fermi level are averaged over about 0.1 eV, so beside a steep edge they take in its tail.", "These states are calculated without spin–orbit coupling, which would split Au 5d."], "caution": "Some of these results are doubtful; see the notes after them.", "values": {"filled_shells": {"Cu 3d": {"electrons_per_atom": 9.8, "centre_eV": -2.47, "lower_mark_eV": -4.2, "upper_mark_eV": -1.8}, "Au 5d": {"electrons_per_atom": 9.7, "centre_eV": -4.72, "lower_mark_eV": -6.6, "upper_mark_eV": -2.5}, "Ge 4s": {"electrons_per_atom": 1.7, "centre_eV": -8.47, "lower_mark_eV": -11.1, "upper_mark_eV": -1.4}, "Ge 4p": {"electrons_per_atom": 3.0, "centre_eV": -4.45, "lower_mark_eV": -7.5, "upper_mark_eV": -0.6}}, "states_at_the_fermi_level_per_eV_per_atom": 0.31, "mean_states_per_eV_per_atom_in_ranges_from_the_fermi_level": {"−1.5 to 0 eV": 0.34, "−0.3 to 0 eV": 0.3, "0 to 0.3 eV": 0.31, "0 to 1.5 eV": 0.27}, "shares_at_the_fermi_level_percent": {"Au 5d": 21, "Ge 4p": 19, "Cu 3d": 8, "Ge 4s": 3, "the rest": 49}, "states_at_the_fermi_level_per_eV_per_atom_of_its_element": {"Cu 3d": 0.11, "Au 5d": 0.099, "Ge 4s": 0.092, "Ge 4p": 0.52}}, "structure": {"cell": {"a": 8.79, "b": 4.136, "c": 8.35, "beta": 105.27}, "sites": [["Cu", "4i", 0.3227, 0, 0.7656], ["Au", "4i", 0.002, 0, 0.3209], ["Au", "4i", 0.3331, 0, 0.443], ["Au", "4i", 0.3387, 0, 0.1007], ["Ge", "2a", 0, 0, 0]], "relaxed_in": "r²SCAN", "starting_structure": "a calculated one from the Alexandria database"}, "ground_state": {"method": "r²SCAN", "program": "our DFT code", "energy_above_hull_meV_per_atom": 77, "magnetic_order": "none"}, "notes_on_the_results": {"notes": ["Within 1.5 eV of the Fermi level the density of states, per eV and atom and averaged over about 0.1 eV, is highest (0.52) at the lower end of that range. Within 1.5 eV of the Fermi level it is lowest (0.22) at +1.15 eV.", "The rest of the states lies in shells that aren't named, such as most elements' outer s, or in no orbital, as between the atoms. At the Fermi level it is so large that the named shells are a poor description. Most metals' empty p shells aren't projected on, so their neighbours' counts and shares take in part of that weight."]}, "run_times": {"this_property": ["Our DFT code, r²SCAN single point with density of states (9 atoms, 500 k-points, 2,592-point k-mesh for the density of states): 77 s on 16 vCPUs (Intel Xeon)."]}}